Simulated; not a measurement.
{"material": "amorphous Si₃₄Ge₂₆Te₄₀", "nominal_atomic_percent": {"Ge": 26.0, "Si": 34.0, "Te": 40.0}, "how_its_cells_were_made": "A learned potential (a NEP) cooled 6 melts of about 100 atoms (starting temperature 1200 K) at 0.7 K/ps, under 0.3 GPa, and another, PET-MAD, annealed them. VASP, in r²SCAN+rVV10 without spin, then relaxed each glass's atoms and volume at 0 K. The melts were cooled under a load, which was chosen to bring six trial glasses near their measured densities. So fast a quench leaves more disorder than a real glass has, and the composition may really crystallise or unmix.", "cell": "Number 4 of 6. One cell's values scatter about the glass's.", "atoms_in_the_cell": {"Ge": 26, "Si": 34, "Te": 40}, "structure": {"method": "A learned potential's quench, last relaxed in r²SCAN+rVV10 by our DFT code.", "cubic_cell_side_angstrom": 14.127, "positions_angstrom": {"Ge": [[11.49, 1.82, 6.05], [13.52, 12.87, 4.48], [1.52, 12.03, 3.2], [10.73, 1.3, 9.97], [10.7, 9.97, 0.1], [0.93, 8.3, 10.55], [9.7, 8.83, 12.22], [7.33, 10.37, 7.23], [0.06, 9.81, 0.24], [2.51, 10.77, 13.82], [2.25, 6.75, 1.11], [5.74, 7.26, 12.69], [14.01, 3.38, 10.97], [6.77, 0.03, 7.88], [7.62, 12.13, 5.28], [7.03, 3.88, 3.97], [6.38, 3.64, 12.08], [6.93, 0.4, 2.02], [5.93, 9.12, 5.67], [6.74, 10.16, 0.87], [5.35, 5.71, 4.05], [10.43, 10.11, 10.11], [9.5, 6.32, 12.24], [10.1, 0.61, 4.48], [6.26, 6.25, 0.71], [3.42, 5.52, 9.5]], "Si": [[4.72, 13.6, 1.69], [3.98, 8.14, 6.66], [1.58, 8.35, 4.03], [10.8, 2.92, 13.21], [7.03, 13.68, 12.21], [9.29, 4.79, 4.26], [4.29, 5.64, 1.89], [11.35, 13.03, 3.35], [10.28, 0.57, 13.73], [12.72, 3.45, 0.31], [13.11, 12.03, 0.05], [7.27, 8.04, 1.95], [8.48, 1.54, 9.17], [0.05, 0.32, 8.48], [6.86, 7.53, 4.21], [12.66, 1.68, 1.78], [7.19, 4.12, 0.17], [11.86, 0.58, 8.05], [12.99, 11.65, 6.51], [8.8, 11.45, 0.91], [9.42, 4.63, 14.05], [10.17, 5.43, 2.05], [10.47, 3.94, 6.21], [8.22, 13.69, 0.16], [11.56, 3.29, 11.01], [6.9, 1.57, 10.91], [4.76, 11.53, 0.52], [3.67, 5.97, 5.73], [6.46, 2.77, 1.93], [7.76, 0.19, 4.29], [10.68, 13.68, 11.63], [4.93, 12.67, 12.58], [13.63, 1.09, 5.16], [11.81, 13.69, 1.14]], "Te": [[8.68, 12.38, 10.7], [1.4, 5.88, 4.6], [3.84, 4.14, 11.71], [0.76, 5.64, 9.54], [13.57, 9.13, 2.84], [12.46, 9.17, 6.32], [11.1, 5.66, 10.25], [8.74, 8.73, 8.61], [12.63, 12.04, 11.69], [0.61, 12.01, 8.33], [3.16, 7.86, 12.86], [7.03, 9.55, 12.37], [1.21, 13.14, 0.64], [4.19, 0.76, 13.59], [8.94, 6.98, 5.49], [6.31, 1.82, 5.53], [2.05, 9.66, 6.14], [13.25, 8.01, 12.62], [7.18, 5.87, 10.82], [0.42, 2.35, 3.21], [0.92, 0.99, 10.74], [4.21, 4.19, 7.42], [5.68, 11.7, 8.67], [4.25, 8.05, 9.16], [12.67, 8.73, 9.12], [9.85, 8.03, 1.95], [9.54, 11.18, 3.46], [8.51, 3.83, 8.02], [3.03, 11.6, 11.28], [1.31, 1.7, 6.79], [12.27, 5.41, 6.9], [0.82, 3.78, 13.37], [10.8, 12.47, 7.49], [3.51, 8.76, 2.5], [12.64, 5.55, 1.72], [3.3, 14.08, 3.69], [4.89, 1.2, 9.46], [10.26, 2.35, 2.51], [3.94, 3.13, 1.87], [5.4, 11.24, 4.29]]}}, "density": {"method": "The volume that VASP's r²SCAN+rVV10 gave after the learned potential's quench.", "known_error": "It was about 4% under the measured density in 32 chalcogenide glasses and films.", "g_per_cm3": 4.68}, "thermal_conductivity": {"method": "Calculated by the harmonic theory of Allen and Feldman, in r²SCAN+rVV10 without spin, by our plane-wave PAW DFT code. That relaxed the cell's atoms again at its volume, to 0.003 eV/Å, and found its force constants by perturbation theory, at 300 eV and Γ. They were interpolated to 4×4×4 wavevectors. The long-ranged forces of the Born charges are left out in this cell, where the filled and empty levels at that k-point, which may be a defect's, lie within 0.5 eV, and the levels there are smeared by 0.05 eV. A mode's diffusivity sums its couplings to the others by the heat flux, and we gave that sum's delta function a Gaussian's standard deviation of 0.46 meV, which is four spacings of the lower half of the modes. The modes have Bose–Einstein statistics, and the structure is frozen at every temperature. Anharmonicity, the long free paths of sound waves, any electrons' heat and a film's interfaces are left out.", "known_error": "It usually reads low, and it failed its check on changes. For about 35 chalcogenide glasses and films at room temperature, it gave a median of about 0.75 of the measured value, and 0.6 to 1.15 for eight in ten. Most bulk selenides read about 0.7, as did Ge₂Sb₂Te₅, the best-measured film, while one laboratory's films and two Te-rich glasses mostly read high. It followed the changes among bulk Ge–Ga–Se glasses, but among like tellurides it did worse than assuming none. Other temperatures are unchecked, and many such glasses soften or crystallise below 600 K.", "at_300_k_w_per_m_k": 0.165, "along_x_y_and_z_at_300_k_w_per_m_k": [0.143, 0.183, 0.169], "by_temperature_w_per_m_k": {"100 K": 0.144, "150 K": 0.156, "200 K": 0.161, "250 K": 0.164, "300 K": 0.165, "400 K": 0.167, "500 K": 0.168, "600 K": 0.168}}, "run_times": ["r²SCAN+rVV10 relaxation, perturbation theory and Allen–Feldman sums in our DFT code (100 atoms): 706 s on 16 vCPUs (AMD EPYC)."]}